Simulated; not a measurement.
{"formula": "Tl2CuHgCl6", "space_group": "C2/m", "property": "magnetic ground state among collinear orders", "method": {"name": "r²SCAN+rVV10", "program": "dft", "known_error": "On insulators without a U in our tests, it told rightly whether a magnet has a net moment or is an antiferromagnet in 124 of 135, missed measured ordered moments by 0.4 μB on average, and gave an order to 9 of 22 that really have none. Its competing phases and elements may have used any of our builds. Put on one zero, their energies agreed within 0.13 meV per atom in nine of ten, but about one magnetic run in fifty ended in another state."}, "notes": ["The moments are spins alone, and a site's is that within a sphere whose radius is about 0.4 of its atom's shortest bond.", "A label such as Cl2 counts that element's sites, in the structure's order.", "The values with spin–orbit coupling rest on a further run, with no atom moved and the spins started along c. All the others leave it out.", "r²SCAN binds monovalent Cu in halides too weakly against divalent Cu and the metal, by 0.3 to 0.5 eV for each Cu atom in our tests against measurement. So it makes the real CuCl, CuBr and CuI unstable, and halides with less Cu too stable.", "Without a U, the gap in r²SCAN+rVV10 of a compound with moments on an open d shell can be several times too narrow."], "caution": "Some of these results are doubtful; see the notes after them.", "values": {"magnetic_order": "antiferromagnetic", "kind_of_order_is_decided_in_this_method": true, "net_moment_μB_per_formula_unit": 0.0, "site_moments_μB": {"Cu": [0.55, -0.55], "Cl2": [0.08, -0.08]}, "with_spin_orbit": {"sizes_of_spin_moments_μB": {"Cu": 0.55}}, "without_it_on_the_same_k_points": {"sizes_of_spin_moments_μB": {"Cu": 0.55}}, "list_of_orders": [{"order": "the ground state's order (spins opposed in all of the Cu–Cu pairs at 6.81 Å and none at 7.58 Å)", "energy_meV_per_magnetic_atom": -2.0}, {"order": "spins opposed in half of the Cu–Cu pairs at 6.81 Å and half at 7.58 Å", "energy_meV_per_magnetic_atom": -1.9}, {"order": "spins opposed in none of the Cu–Cu pairs at 6.81 Å and all at 7.58 Å", "energy_meV_per_magnetic_atom": -1.5}, {"order": "parallel spins", "energy_meV_per_magnetic_atom": 0}]}, "structure": {"cell": {"a": 11.743, "b": 6.907, "c": 7.618, "beta": 121.73}, "sites": [["Tl", "4i", 0.2713, 0, 0.7849], ["Cu", "2a", 0, 0, 0], ["Hg", "2d", 0, 0.5, 0.5], ["Cl", "4i", 0.2663, 0, 0.3483], ["Cl", "8j", 0.044, 0.2331, 0.8309]], "relaxed_in": "r²SCAN+rVV10", "starting_structure": "a calculated one from the Alexandria database"}, "ground_state": {"method": "r²SCAN+rVV10", "program": "dft", "energy_above_hull_meV_per_atom": 14}, "notes_on_the_results": {"notes": ["By their coarse meshes of k-points, the list's energies can be several meV off.", "Spins are opposed in all of the Cu–Cu pairs at 6.81 Å and in none at 6.91 Å. With its spins parallel, the net moment is 1.00 μB per formula unit, which counts the spin outside the spheres too.", "This is the lowest state found from ten collinear starts. The list's distances and energies, per Cu, are from rougher runs with fewer k-points, on the structure relaxed from parallel spins. With the two compared states relaxed and with the full k-points, this state lies 2.1 meV per Cu below parallel spins. The list leaves out further states, from +2.4 up."]}}